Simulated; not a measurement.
{"formula": "CsCrGe2Br8", "space_group": "P-3", "property": "band gap", "method": {"name": "HSE06, without phonons or spin–orbit coupling", "program": "dft", "known_error": "In our tests on 44 magnetic insulators of 3d metals, HSE06 missed the measured gap, mostly an edge of absorption, by 0.7 eV on average, and was usually too wide."}, "notes": ["The least direct gap is taken within one spin.", "HSE06's band edges were sought on its k-mesh, at points where the ground state's bands lie at or near their edges, and where its own levels pointed to a narrower gap. So a place that symmetry doesn't fix is usually taken from those bands, and is only rough.", "Coordinates of k are in the reciprocal axes of the conventional cell.", "The remaining notes are on the crystal's structure and ground state.", "r²SCAN+U+rVV10 can choose the wrong magnetic order, or give one to a crystal that really has none."], "caution": "The crystal's structure or ground state is in some doubt; see the notes after the results.", "structure": {"cell": {"a": 6.895, "c": 8.947}, "sites": [["Cs", "1a", 0, 0, 0], ["Cr", "1b", 0, 0, 0.5], ["Ge", "2d", "1/3", "2/3", 0.3393], ["Br", "2d", "1/3", "2/3", 0.0673], ["Br", "6g", 0.0711, 0.3268, 0.6625]], "relaxed_in": "r²SCAN+U+rVV10 (U = 1 eV on Cr)", "starting_structure": "a calculated one from the Alexandria database"}, "values": {"band_gap_eV": 2.29, "gap_type": "indirect", "valence_top_at": "near k = (0.15, −0.01, 0.49)", "conduction_bottom_at": "M", "least_direct_gap_eV": 2.53, "least_direct_gap_at": "near k = (0.26, −0.2, 0.44)", "sizes_of_the_largest_moments_within_atomic_spheres_μB": {"Cr": 2.91}}, "ground_state": {"method": "r²SCAN+U+rVV10", "program": "dft", "energy_above_hull_meV_per_atom": 36, "band_gap_eV": 1.54, "magnetic_order": "ferromagnetic", "kind_of_order_is_decided_in_this_method": false}, "notes_on_the_results": {"notes": ["Both edges belong to the majority spin.", "The remaining notes are on the crystal's structure and ground state.", "The magnetic order is undecided, since the lowest states are too close to rank with confidence."]}, "run_times": {"this_property": ["HSE06 single point with band energies (12 atoms, 18 k-points, bands at 4 k-points, spin-polarised): 65 s on 16 vCPUs (Intel Xeon)."]}}